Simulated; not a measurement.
{"material": "amorphous SiO₂/largely crystalline HfO₂ with an oxide layer of 75% Th and 25% Mg", "family": "dipole layers between amorphous silica and largely crystalline hafnia", "design": {"dopant": "Th", "codopant": "Mg", "share": 25}, "added_cations_1e14_per_cm2": {"Mg": 1.81, "Th": 5.44}, "method": "Learned potentials made this structure. NEP89 quenched the two films, and PET-MAD relaxed them, and then, with every mass set to 25 u, melted the middle of the stack at 5000 K, held it at 3200 K for 4.5 ps, cooled it to 1400 K in 9 ps and then to 100 K, and relaxed it. r²SCAN at 500 eV (PAW, Γ point, dipole correction) then relaxed it for up to 12 steps, towards 0.12 eV/Å. Atoms tagged 0 stayed where the potentials put them, and those tagged 2 moved as one body. The undoped stacks' and crystalline oxides' values were calculated beforehand in the DFT code, with the same PAW files. A threshold shift is the vacuum step of a blank, which is the same stack with a layer of HfO₂, less this stack's.", "check_against_measurements": "This method missed its check: for six elements, differences between mean shifts were 0.32 V off, where 0.25 was allowed and predicting no change gives 0.44. That supports a large change's direction, and not its size. The other quantities are unchecked. No measured shift was compared for Th.", "limits": "There is no silicon channel, gate metal or fixed charge, and the layer was put at the interface by hand. The potentials have no explicit long-range electrostatics. PET-MAD's energies favour large dipoles more than r²SCAN's do, so it probably exaggerates differences between layers. The slab's free faces can set its gap. The melt's height is fixed by an assumed volume for each oxide, which the added thickness mostly repeats.", "note": "This is one small glass. Its step scatters from glass to glass by 0.6 to 1.2 V, depending on the layer, so only the mean of many is a prediction. A state's shares are as the DFT code divides it among the atoms, and another division would give other shares.", "zero_of_the_shifts": "The blank only adds HfO₂ to HfO₂, which should shift nothing, yet its vacuum step lies 0.26 ± 0.05 V from that of the stack with no layer, for an unknown cause. So the zero of these shifts is unsure by about that much, and those from the blank were mostly more negative than the measured ones.", "threshold_shift_of_all_cells_V": {"mean": -0.426, "standard_error": 0.066, "cells": 126, "mean_from_the_stack_with_no_layer": -0.151}, "r2SCAN": {"vacuum_step_hafnia_less_silica_eV": -1.697, "slab_gap_eV": 4.128, "highest_filled_state_shares": {"Si": 0.02, "O": 0.94, "Hf": 0.01, "Th": 0.03, "Mg": 0.0}, "lowest_empty_state_shares": {"Si": 0.0, "O": 0.39, "Hf": 0.61, "Th": 0.0, "Mg": 0.0}, "threshold_shift_V": 0.217, "largest_force_left_eV_per_angstrom": 0.102, "dopants": {"Mg": {"effective_coordination_number": 4.67, "oxygen_bond_angstrom": 2.075, "share_of_its_oxygens_on_Si": 0.2, "share_of_its_oxygens_on_Hf": 0.8}, "Th": {"effective_coordination_number": 6.13, "oxygen_bond_angstrom": 2.39, "share_of_its_oxygens_on_Si": 0.54, "share_of_its_oxygens_on_Hf": 0.42}}, "Si_O_Si_bridges": 41, "oxygens_on_one_Si": 14, "O_O_bonds": 0}, "structure_from_the_learned_potentials": {"cell_angstrom": [10.5, 10.5, 29.0], "elements": "Si O Si O O O O O O Si O O Si O O O Si O O O Si O O O Si O O O O O Si O Si Si Si Si Si Si O O O O O Si Si O O O Si O O Si O Si Si O O Si O Si O O O O Si O O O O O Si O O Hf O O O O O O O O Hf Hf O Hf O O Hf O O O O O O O O O Hf Hf Hf Hf Hf Hf Hf O Hf O O O O O Hf Hf Hf Hf O O O Hf O O O Hf O O O Hf O O O O O Hf Hf O O O O Hf O Hf O O O O Th Mg O Th Th O Mg O O Th Th O O O O O O Th O O", "tags": "0010100110000100011111110000010100001110001101101101011001100100011011102112212211121121212121122212121112211112112122112222112222121221121212211111111111111111111111", "positions_angstrom": [[4.132, 8.754, 5.741], [2.688, 8.373, 5.039], [3.414, 9.664, 13.666], [7.721, 10.191, 6.102], [8.743, 9.126, 11.733], [3.812, 10.216, 6.348], [1.936, 1.716, 5.859], [4.296, 2.181, 10.103], [6.179, 5.155, 13.716], [5.612, 3.394, 6.453], [0.353, 2.418, 7.949], [10.269, 0.332, 6.455], [8.254, 7.881, 8.276], [9.527, 2.874, 10.109], [8.756, 3.938, 7.711], [3.432, 5.638, 8.159], [9.342, 2.672, 8.542], [1.822, 9.345, 13.902], [1.918, 5.879, 12.416], [8.145, 3.047, 12.678], [3.022, 8.894, 10.865], [4.583, 4.592, 10.664], [8.106, 0.384, 13.677], [1.427, 6.257, 9.782], [0.407, 1.832, 6.411], [3.043, 1.366, 8.129], [9.001, 9.326, 8.259], [4.945, 4.82, 6.029], [0.233, 7.231, 5.36], [3.011, 10.37, 10.27], [9.237, 6.753, 5.799], [3.492, 7.869, 9.688], [8.638, 3.799, 6.084], [2.546, 6.866, 8.784], [3.883, 5.871, 6.604], [1.753, 7.31, 5.886], [1.147, 6.769, 11.31], [8.559, 0.185, 12.127], [6.733, 3.202, 10.332], [9.83, 2.774, 5.583], [2.514, 5.866, 5.709], [5.71, 3.415, 8.057], [10.145, 9.826, 15.066], [0.813, 8.689, 15.048], [7.04, 8.724, 5.883], [7.028, 7.592, 14.679], [1.672, 1.57, 16.07], [8.46, 1.379, 8.065], [5.265, 3.462, 9.693], [0.68, 4.518, 16.531], [4.424, 7.41, 6.629], [8.636, 7.554, 11.33], [5.634, 8.903, 5.079], [7.373, 6.286, 13.791], [0.156, 2.301, 11.093], [9.16, 6.843, 7.422], [8.917, 5.226, 5.371], [2.958, 1.375, 9.72], [8.108, 7.413, 9.8], [3.354, 1.25, 6.56], [6.888, 8.104, 7.404], [10.041, 6.758, 11.57], [7.098, 3.296, 5.787], [4.581, 2.198, 6.048], [8.854, 0.055, 7.214], [1.58, 1.956, 10.374], [7.398, 0.932, 11.293], [1.863, 7.658, 7.506], [7.591, 6.79, 12.262], [0.496, 3.223, 12.334], [6.965, 2.463, 11.745], [8.114, 7.74, 5.136], [9.263, 1.562, 23.907], [7.319, 1.622, 18.191], [7.802, 6.813, 18.445], [6.454, 1.56, 23.957], [9.264, 5.064, 23.904], [8.072, 5.033, 20.346], [1.524, 3.311, 22.145], [4.019, 8.561, 23.908], [5.232, 8.327, 19.821], [3.318, 3.888, 17.903], [1.739, 8.851, 18.405], [0.058, 10.309, 23.534], [4.031, 6.0, 15.047], [4.084, 3.434, 19.773], [4.014, 1.567, 23.903], [2.451, 6.87, 18.391], [7.891, 1.562, 22.434], [8.765, 1.629, 16.653], [4.055, 6.81, 21.948], [2.334, 3.552, 14.012], [9.27, 8.563, 23.907], [6.048, 0.19, 19.121], [4.723, 3.066, 15.316], [4.011, 5.064, 23.908], [6.453, 5.06, 23.958], [4.049, 3.318, 21.948], [6.763, 4.986, 18.595], [5.308, 6.811, 23.534], [6.794, 8.665, 18.675], [2.643, 5.062, 22.432], [9.566, 3.524, 19.86], [9.265, 6.783, 19.865], [3.978, 6.682, 19.678], [6.774, 3.312, 22.144], [0.061, 6.811, 23.529], [10.045, 2.872, 14.824], [8.14, 8.613, 20.351], [8.328, 10.034, 18.105], [0.316, 7.232, 14.637], [9.3, 3.31, 21.95], [4.502, 4.738, 16.463], [0.117, 2.605, 16.861], [7.891, 5.062, 22.433], [4.221, 10.257, 19.843], [9.303, 10.31, 21.95], [1.204, 5.062, 23.955], [3.345, 0.808, 13.809], [9.556, 10.165, 19.757], [1.204, 1.56, 23.961], [6.46, 8.563, 23.959], [6.777, 10.31, 22.142], [5.303, 3.312, 23.532], [5.116, 6.238, 17.858], [8.336, 3.534, 18.286], [6.779, 6.813, 22.147], [5.311, 10.31, 23.532], [1.527, 10.312, 22.145], [4.054, 10.308, 21.951], [0.715, 0.087, 18.913], [9.304, 6.813, 21.947], [5.338, 5.091, 20.054], [2.646, 8.562, 22.434], [2.64, 1.562, 22.434], [6.323, 1.102, 16.343], [2.79, 4.991, 20.297], [1.53, 6.813, 22.14], [10.473, 8.241, 19.295], [0.054, 3.31, 23.534], [6.543, 4.53, 16.56], [7.896, 8.562, 22.435], [1.21, 8.56, 23.957], [2.809, 8.687, 20.265], [1.549, 8.712, 16.463], [5.815, 2.937, 18.731], [1.07, 1.523, 13.88], [1.591, 4.986, 18.368], [3.349, 1.576, 20.246], [0.442, 5.041, 14.246], [4.092, 4.441, 12.931], [8.527, 1.528, 20.042], [5.211, 7.647, 15.585], [3.423, 10.17, 17.993], [4.337, 9.326, 14.939], [4.047, 0.996, 16.122], [7.956, 9.838, 15.626], [8.58, 5.325, 14.365], [3.888, 8.998, 12.26], [10.069, 0.89, 11.822], [1.561, 8.354, 11.308], [5.687, 2.636, 12.774], [6.258, 8.826, 16.813], [7.321, 3.228, 14.709], [0.025, 5.313, 19.555], [0.574, 2.904, 18.786]]}, "structure_after_r2SCAN": {"cell_angstrom": [10.5, 10.5, 29.0], "elements": "Si O Si O O O O O O Si O O Si O O O Si O O O Si O O O Si O O O O O Si O Si Si Si Si Si Si O O O O O Si Si O O O Si O O Si O Si Si O O Si O Si O O O O Si O O O O O Si O O Hf O O O O O O O O Hf Hf O Hf O O Hf O O O O O O O O O Hf Hf Hf Hf Hf Hf Hf O Hf O O O O O Hf Hf Hf Hf O O O Hf O O O Hf O O O Hf O O O O O Hf Hf O O O O Hf O Hf O O O O Th Mg O Th Th O Mg O O Th Th O O O O O O Th O O", "tags": "0010100110000100011111110000010100001110001101101101011001100100011011102112212211121121212121122212121112211112112122112222112222121221121212211111111111111111111111", "positions_angstrom": [[4.132, 8.754, 5.741], [2.688, 8.373, 5.039], [3.852, 9.398, 13.582], [7.721, 10.191, 6.102], [8.823, 9.013, 11.873], [3.812, 10.216, 6.348], [1.936, 1.716, 5.859], [4.244, 2.318, 10.12], [6.54, 4.91, 13.777], [5.612, 3.394, 6.453], [0.353, 2.418, 7.949], [10.269, 0.332, 6.455], [8.254, 7.881, 8.276], [9.572, 2.842, 10.109], [8.756, 3.938, 7.711], [3.432, 5.638, 8.159], [9.342, 2.672, 8.542], [2.298, 9.01, 13.855], [2.1, 5.87, 12.407], [8.309, 2.869, 12.528], [3.225, 8.864, 10.812], [4.915, 4.676, 10.631], [8.256, 0.373, 13.719], [1.486, 6.253, 9.816], [0.407, 1.832, 6.411], [3.043, 1.366, 8.129], [9.001, 9.326, 8.259], [4.945, 4.82, 6.029], [0.233, 7.231, 5.36], [3.237, 10.39, 10.335], [9.237, 6.753, 5.799], [3.569, 7.877, 9.578], [8.638, 3.799, 6.084], [2.546, 6.866, 8.784], [3.883, 5.871, 6.604], [1.753, 7.31, 5.886], [1.298, 6.787, 11.347], [8.681, 0.096, 12.162], [6.832, 2.972, 10.206], [9.83, 2.774, 5.583], [2.514, 5.866, 5.709], [5.71, 3.415, 8.057], [10.567, 9.729, 14.794], [1.172, 8.526, 14.947], [7.04, 8.724, 5.883], [7.471, 7.319, 14.714], [2.161, 1.33, 15.909], [8.46, 1.379, 8.065], [5.37, 3.45, 9.673], [1.166, 4.265, 16.442], [4.424, 7.41, 6.629], [8.751, 7.476, 11.342], [5.634, 8.903, 5.079], [7.735, 6.033, 13.774], [0.187, 2.247, 11.098], [9.16, 6.843, 7.422], [8.917, 5.226, 5.371], [3.011, 1.366, 9.721], [8.187, 7.418, 9.817], [3.354, 1.25, 6.56], [6.888, 8.104, 7.404], [10.198, 6.783, 11.594], [7.098, 3.296, 5.787], [4.581, 2.198, 6.048], [8.854, 0.055, 7.214], [1.594, 1.815, 10.376], [7.496, 0.737, 11.274], [1.863, 7.658, 7.506], [7.771, 6.581, 12.241], [0.624, 3.171, 12.3], [7.088, 2.294, 11.639], [8.114, 7.74, 5.136], [9.846, 1.318, 23.81], [7.828, 1.371, 18.119], [8.343, 6.569, 18.335], [7.037, 1.315, 23.861], [9.847, 4.82, 23.808], [8.61, 4.797, 20.25], [2.107, 3.066, 22.049], [4.602, 8.316, 23.812], [5.76, 8.076, 19.75], [3.832, 3.67, 17.831], [2.246, 8.627, 18.31], [0.641, 10.064, 23.437], [4.376, 5.774, 15.021], [4.619, 3.194, 19.68], [4.597, 1.322, 23.806], [2.97, 6.648, 18.261], [8.474, 1.317, 22.338], [9.301, 1.325, 16.634], [4.638, 6.566, 21.852], [2.699, 3.341, 13.787], [9.852, 8.318, 23.811], [6.587, -0.064, 19.072], [5.14, 2.803, 15.286], [4.594, 4.82, 23.812], [7.036, 4.816, 23.862], [4.632, 3.073, 21.852], [7.297, 4.756, 18.473], [5.891, 6.567, 23.437], [7.312, 8.4, 18.6], [3.225, 4.818, 22.336], [10.091, 3.276, 19.746], [9.804, 6.536, 19.768], [4.493, 6.452, 19.557], [7.357, 3.067, 22.048], [0.644, 6.567, 23.433], [10.492, 2.619, 14.757], [8.67, 8.353, 20.266], [8.845, 9.743, 18.009], [0.566, 7.081, 14.657], [9.883, 3.066, 21.854], [4.974, 4.501, 16.378], [0.623, 2.33, 16.751], [8.474, 4.817, 22.337], [4.753, 10.009, 19.748], [9.886, 10.065, 21.853], [1.787, 4.817, 23.859], [3.762, 0.536, 13.715], [10.081, 9.91, 19.656], [1.786, 1.316, 23.865], [7.043, 8.318, 23.863], [7.36, 10.066, 22.045], [5.886, 3.067, 23.435], [5.637, 6.043, 17.714], [8.846, 3.295, 18.192], [7.362, 6.568, 22.051], [5.894, 10.065, 23.436], [2.11, 10.067, 22.049], [4.636, 10.064, 21.854], [1.234, -0.138, 18.839], [9.886, 6.568, 21.851], [5.868, 4.872, 19.91], [3.229, 8.318, 22.337], [3.223, 1.317, 22.338], [6.826, 0.878, 16.273], [3.337, 4.765, 20.209], [2.113, 6.569, 22.043], [11.007, 8.003, 19.217], [0.637, 3.066, 23.438], [7.016, 4.236, 16.485], [8.478, 8.317, 22.338], [1.793, 8.315, 23.86], [3.346, 8.438, 20.171], [1.832, 8.599, 16.405], [6.333, 2.677, 18.674], [1.514, 1.361, 13.697], [2.095, 4.746, 18.246], [3.89, 1.332, 20.159], [0.8, 4.87, 14.21], [4.441, 4.391, 12.853], [9.062, 1.282, 19.949], [5.64, 7.398, 15.622], [3.93, 9.92, 17.903], [4.821, 9.047, 14.818], [4.501, 0.747, 16.018], [8.403, 9.606, 15.569], [8.972, 5.064, 14.253], [4.229, 8.802, 12.114], [10.155, 0.808, 11.808], [1.76, 8.364, 11.308], [5.834, 2.523, 12.656], [6.697, 8.643, 16.775], [7.704, 2.924, 14.632], [0.553, 5.068, 19.442], [1.087, 2.643, 18.68]]}, "run_times": ["melt and quench of 2 cells with the learned potential PET-MAD, 64 runs (166 atoms): 3,061 to 6,061 s each on 4 vCPUs (AMD EPYC, Intel Xeon).", "r²SCAN relaxation, 127 runs (166 atoms): 162 to 914 s each on 16 vCPUs (AMD EPYC, Intel Xeon).", "HSE06 single point, 4 runs (166 atoms): 492 to 948 s each on 16 vCPUs (AMD EPYC, Intel Xeon)."]}